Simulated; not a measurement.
{"formula": "Ti4AsTe5", "space_group": "C2/m", "property": "relaxed structure and formation energy", "method": {"name": "r²SCAN", "program": "dft", "known_error": "On compounds other than oxides and halides in our tests, it missed measured formation enthalpies by 0.06 eV per atom and volumes by 1.6% on average. Its competing phases and elements may have used any of our builds. Put on one zero, their energies agreed within 0.13 meV per atom in nine of ten, but about one magnetic run in fifty ended in another state."}, "notes": ["A learned potential took the relaxation's first steps, and DFT finished it. No distortion of lower symmetry was looked for, except any that an order of spins or orbitals brings, so the crystal may be unstable against one.", "The values with spin–orbit coupling rest on a further run, with no atom moved. All the others leave it out.", "The hull is built from a list of measured and predicted phases of these elements, in the same method. Most of those were relaxed by a learned potential and then loosely by DFT, which in a few left the potential's cell as it was.", "In our tests the cohesive energies of 22 transition metals missed by 0.4 eV per atom on average, and a compound carries its elements' errors in proportion.", "The states at the Fermi level are averaged over about 0.1 eV.", "A label such as Ti1 counts that element's sites, in the structure's order.", "Our list of phases has no other structure of this formula, so none was compared."], "values": {"formation_energy_eV_per_atom": -0.826, "energy_above_hull_meV_per_atom": 71, "cohesive_energy_eV_per_atom": 4.12, "band_gap_eV": 0.0, "states_at_fermi_level_per_eV_per_atom": 0.45, "unenhanced_sommerfeld_coefficient_mJ_per_K2_per_mol_of_atoms": 1.06, "density_g_per_cm3": 6.16, "volume_Å3_per_atom": 24.38, "magnetic_order": "none", "formation_energy_with_spin_orbit_eV_per_atom": -0.823, "band_gap_with_spin_orbit_eV": 0.0, "states_at_fermi_level_with_spin_orbit_per_eV_per_atom": 0.45, "dimensions_of_bonding": 3, "is_polar": false, "nearest_neighbours_Å": {"Ti–As": 2.49, "Ti–Te": 2.75}, "neighbours": {"Ti1": "1 As at 2.49 Å and 5 Te (2 at 2.75, 2 at 2.77 and 1 at 2.97 Å) [TiAsTe₅ octahedron, angles 83 to 97°]", "Ti2": "2 As at 2.56 Å and 4 Te (1 at 2.75, 1 at 2.83 and 2 at 2.87 Å) [TiAs₂Te₄ octahedron, angles 82 to 94°]", "As": "6 Ti (2 at 2.49 and 4 at 2.56 Å)", "Te1": "4 Ti at 2.87 Å", "Te2": "4 Ti (2 at 2.77, 1 at 2.83 and 1 at 2.97 Å)", "Te3": "3 Ti at 2.75 Å"}, "shortest_distances_of_other_pairs_Å": {"Ti–Ti": 3.48}, "lowest_mixture_of_other_formulas": [{"formula": "Ti3AsTe3", "space_group": "P6_3/m", "share_of_atoms": 0.7, "formation_energy_eV_per_atom": -0.929, "structure_is_by_analogy": true}, {"formula": "TiTe2", "space_group": "P-3m1", "share_of_atoms": 0.3, "formation_energy_eV_per_atom": -0.826, "structure_is_from": "the Materials Project"}], "energy_above_that_mixture_meV_per_atom": 71}, "structure": {"cell": {"a": 16.984, "b": 3.754, "c": 7.823, "beta": 102.18}, "sites": [["Ti", "4i", 0.1501, 0, 0.0739], ["Ti", "4i", 0.4988, 0, 0.2222], ["As", "2a", 0, 0, 0], ["Te", "2c", 0, 0, 0.5], ["Te", "4i", 0.3289, 0, 0.1738], ["Te", "4i", 0.3366, 0, 0.6652]], "relaxed_in": "r²SCAN", "before_relaxation": {"source": "a calculated one from the Alexandria database", "space_group": "C2/m", "cell": {"a": 16.943, "b": 3.735, "c": 7.83, "beta": 102.06}, "sites": [["Ti", "4i", 0.1509, 0, 0.0721], ["Ti", "4i", 0.4986, 0, 0.2216], ["As", "2a", 0, 0, 0], ["Te", "2c", 0, 0, 0.5], ["Te", "4i", 0.3281, 0, 0.1789], ["Te", "4i", 0.3358, 0, 0.6635]]}}, "notes_on_the_results": {"notes": ["Through its 1 As and 5 Te, Ti1 shares edges with 8 Ti, and corners with 2 Ti (Ti–As/Te–Ti 173 to 180°). Through its 2 As and 4 Te, Ti2 shares edges with 8 Ti, and corners with 5 Ti (Ti–As/Te–Ti 173 to 180°).", "The formation energy is relative to ω-Ti (lower in r²SCAN than its usual form), black As (not its usual form) and trigonal Te.", "Weak moments appear on a coarse mesh of k-points, but not on the finest."]}, "run_times": {"relaxation_and_ground_state": ["The learned potential PET-MAD, first guess at the structure, which DFT may not use (10 atoms): 18 s on 4 vCPUs (AMD EPYC).", "r²SCAN single point, 2 runs (10 atoms): 13 s (36 k-points, spin-polarised) and 15 s (192 k-points, light settings) on 4 vCPUs (AMD EPYC).", "r²SCAN single point, 10 runs (spin-polarised): from 10 s (10 atoms, 192 k-points, light settings) to 40 s (20 atoms, 96 k-points, light settings) on 16 vCPUs (AMD EPYC), summing to 3.4 min.", "r²SCAN relaxation (10 atoms, 160 k-points, spin-polarised, 5 steps): 23 s on 16 vCPUs (AMD EPYC).", "r²SCAN single point with band energies (10 atoms, 192 k-points, bands at 282 k-points): 15 s on 16 vCPUs (AMD EPYC).", "r²SCAN single point with density of states (10 atoms, 96 k-points, 768-point k-mesh for the density of states): 14 s on 16 vCPUs (AMD EPYC).", "r²SCAN+SOC single point with density of states (10 atoms, 96 k-points, 768-point k-mesh for the density of states): 55 s on 16 vCPUs (AMD EPYC).", "Together these used 85 vCPU-minutes."]}}